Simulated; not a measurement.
{"material": "amorphous Ta₅₇Bi₂₂Hf₂₁ oxide", "family": "optical oxide films and glasses", "design": {"base": "Ta", "second": "Bi", "second_percent": 22, "third": "Hf", "third_percent": 21, "fourth": null, "fourth_percent": 0}, "nominal_atomic_percent": {"Bi": 6.93, "Hf": 6.61, "O": 68.5, "Ta": 17.95}, "method": "One cell of this glass, which learned potentials quenched from the melt and DFT then relaxed. One cell's values scatter about the glass's. Springs kept the hot anions from pairing. So fast a quench leaves more disorder than a real glass has, and the composition may really crystallise or unmix. VASP then calculated the cells in r²SCAN+rVV10 at one k-point, without spin. A cell counts as relaxed if no force is over 0.15 eV/Å. A learned potential proposes how the ions follow a strain or a field, and directions in which it slides are pinned. That can leave one cell's modulus a fifth too high. The moduli are Voigt's averages, an upper bound. Neighbours are counted within 1.32 times the cation's usual distance to its three nearest anions, and their means are over the cations. The mean bond length averages each kind of bond's median. The formation energy is from the elements' crystals and molecules, whose runs had their own cutoff and k-meshes, with no correction. The electrons' responses are plain r²SCAN's. ε∞ and the Born charges are from our DFT code, by perturbation theory on a 3×3×3 mesh, and the ions' part of κ from its r²SCAN+rVV10 forces at one k-point. For the charges and the ions' part, our DFT code first relaxed each cell's atoms and volume again, in r²SCAN+rVV10. ε∞, the other values and any relaxed structure shown are of the cells as VASP had relaxed them. The spectrum is VASP's, of independent electrons on a 2×2×2 mesh, with the empty bands raised by HSE06's shift. Tauc's line is fitted where α is 30,000 to 200,000 per cm, and no gap is given where it ends well below the cells' lowest transitions. The index is at 633 nm, from our DFT code's ε∞, with that spectrum's dispersion.", "check_against_measurements": {"summary": "Against measurements on dense films and bulk glasses of oxides and oxynitrides, this method's mean error, and its root-mean-square error in a change, were: density 1% low and 5% (45 cases); Young's modulus 18% low and 21% (29 cases); index 1% high and 3% (34 cases); dielectric constant κ 3% low and 37% (76 cases); Tauc gap 13% low and 23% (31 cases, and 1 with no value). Over amorphous materials of all sorts, they were 1% high and 2% for 50 bond lengths, and 1% high and 13% for 53 coordination numbers. No formation energy or thermal conductivity was compared. Those cases had ε∞, the Born charges and the forces from VASP, so the index and κ with our DFT code's haven't been compared with measurements.", "properties": {"density": {"bar": "met", "least_change_taken_as_resolved": "12%"}, "Young's modulus": {"bar": "missed, with an error in a change of 21% (23% among films), against a bar of 11% and 64% for predicting no change", "least_change_taken_as_resolved": "26%"}, "refractive index": {"bar": "missed, with an error in a change of 4.1% among films, against a bar of 3.5% and 19% for predicting no change", "least_change_taken_as_resolved": "7%"}, "dielectric constant κ": {"bar": "missed, with an error in a change of 37% (45% among films), against a bar of 15% and 90% for predicting no change", "least_change_taken_as_resolved": "57%"}, "Tauc gap": {"bar": "missed, with an error in a change of 23%, against a bar of 9% and 39% for predicting no change", "least_change_taken_as_resolved": "26%"}, "mean bond length": {"bar": "missed, with an error in a change of 2.7% among films, against a bar of 2% and 22% for predicting no change", "least_change_taken_as_resolved": "4%"}, "mean coordination number": {"bar": "missed, with an error in a change of 13% (15% among films), against a bar of 10% and 69% for predicting no change", "least_change_taken_as_resolved": "17%"}}}, "atoms_in_the_cell": {"Bi": 7, "Hf": 7, "O": 67, "Ta": 17}, "density_g_per_cm3": 8.564, "youngs_modulus_gpa": 101.229, "mean_coordination": 5.968, "mean_bond_length_angstrom": 2.091, "formation_energy_ev_per_atom": -2.916, "static_dielectric_constant": 29.061, "refractive_index": 2.235, "tauc_gap_ev": 4.428, "bulk_modulus_gpa": 78.54, "shear_modulus_gpa": 39.383, "electronic_dielectric_constant": 4.773, "hse06_gap_between_levels_at_gamma_ev": 4.56, "failures": [], "structure_from_the_learned_potential": {"cubic_cell_side_angstrom": 11.34, "positions_angstrom": {"Bi": [[7.043, 2.96, 7.262], [10.88, 3.644, 8.373], [6.874, 2.503, 2.916], [4.506, 7.633, 0.232], [2.12, 5.346, 9.564], [0.107, 0.544, 0.798], [3.329, 2.92, 1.411]], "Hf": [[1.496, 0.995, 4.004], [8.134, 10.584, 8.332], [6.653, 8.772, 2.446], [10.401, 4.694, 0.776], [1.346, 8.881, 4.751], [6.837, 11.128, 5.447], [10.423, 7.302, 2.945]], "O": [[0.592, 10.192, 8.649], [10.452, 7.987, 10.527], [2.18, 4.575, 2.305], [10.529, 5.86, 4.49], [11.048, 8.992, 1.74], [9.048, 7.337, 6.351], [7.467, 9.524, 6.595], [8.619, 3.087, 4.337], [2.061, 10.175, 3.185], [8.42, 8.621, 8.793], [5.426, 2.786, 8.509], [8.385, 11.127, 4.049], [10.311, 4.335, 6.381], [4.375, 0.038, 1.632], [6.472, 9.903, 0.822], [6.915, 5.763, 6.308], [0.437, 1.796, 7.765], [7.045, 4.02, 1.13], [9.756, 2.721, 0.217], [11.209, 0.223, 2.941], [5.618, 8.265, 8.133], [6.506, 6.947, 3.443], [4.012, 9.916, 10.564], [1.227, 10.099, 11.281], [2.412, 2.763, 4.493], [6.478, 10.921, 9.501], [2.735, 0.276, 8.831], [4.392, 1.338, 10.549], [4.456, 5.897, 1.56], [3.354, 8.952, 5.088], [1.084, 10.898, 5.634], [9.021, 5.599, 10.932], [8.106, 2.946, 9.172], [4.899, 4.121, 5.573], [5.588, 7.66, 5.771], [8.67, 8.605, 2.709], [2.366, 7.397, 1.04], [7.484, 6.355, 8.715], [3.847, 6.175, 4.234], [9.392, 11.125, 1.269], [4.49, 8.633, 2.177], [0.633, 7.634, 6.244], [3.655, 1.899, 6.838], [1.828, 1.577, 2.026], [6.053, 1.65, 4.95], [11.284, 6.501, 1.275], [4.659, 2.75, 3.01], [3.6, 0.54, 4.312], [10.259, 6.153, 8.374], [0.492, 4.612, 10.676], [5.073, 10.693, 6.475], [6.701, 7.24, 0.888], [6.874, 1.282, 0.284], [1.318, 7.282, 3.484], [1.79, 8.001, 9.993], [1.123, 4.956, 7.809], [5.843, 10.104, 3.833], [6.552, 4.6, 3.571], [10.698, 9.052, 4.19], [9.794, 11.02, 7.122], [2.665, 3.261, 9.458], [3.006, 9.01, 7.895], [7.418, 0.833, 7.131], [10.745, 3.846, 2.579], [9.133, 0.404, 9.775], [11.267, 2.117, 4.797], [8.957, 5.876, 2.231]], "Ta": [[8.376, 1.847, 10.639], [5.652, 5.793, 4.882], [5.537, 11.176, 11.088], [10.599, 6.394, 6.403], [7.145, 7.555, 7.229], [2.361, 9.837, 9.514], [3.957, 10.376, 3.101], [9.103, 6.918, 9.605], [10.331, 3.659, 4.407], [4.126, 2.406, 5.092], [9.674, 10.338, 2.954], [4.447, 9.012, 6.688], [3.759, 1.935, 8.821], [2.834, 6.241, 2.634], [0.214, 0.027, 7.285], [0.638, 8.182, 0.287], [7.115, 5.676, 1.943]]}}, "structure_relaxed_by_dft": {"cubic_cell_side_angstrom": 10.998, "positions_angstrom": {"Bi": [[7.007, 3.179, 7.374], [10.516, 3.611, 8.75], [6.642, 2.167, 2.817], [4.689, 7.537, 0.268], [2.285, 5.523, 9.09], [0.222, 0.518, 0.685], [3.234, 2.964, 1.093]], "Hf": [[1.318, 1.124, 3.894], [7.832, 10.224, 8.269], [6.46, 8.599, 2.901], [10.672, 4.475, 1.155], [1.254, 8.739, 4.856], [6.641, 0.031, 5.506], [10.135, 7.008, 3.243]], "O": [[0.575, 9.855, 7.946], [9.781, 7.838, 10.332], [1.655, 4.581, 2.011], [10.392, 5.451, 4.642], [10.622, 9.322, 1.386], [8.969, 7.151, 6.178], [6.884, 9.148, 6.45], [8.247, 2.707, 4.469], [1.779, 9.989, 3.061], [7.866, 8.158, 8.562], [5.295, 2.93, 8.572], [7.74, 10.44, 3.761], [9.714, 4.072, 6.582], [4.291, 0.014, 1.657], [6.187, 9.303, 0.934], [6.942, 5.515, 5.641], [0.13, 1.622, 8.146], [7.486, 3.377, 0.926], [10.059, 2.646, 0.183], [10.597, 0.447, 3.063], [5.245, 7.311, 7.251], [6.357, 6.588, 2.458], [3.838, 9.453, 10.179], [1.246, 9.821, 10.572], [2.133, 2.939, 4.349], [6.132, 10.404, 9.25], [2.756, 0.274, 8.44], [4.067, 1.296, 10.41], [3.956, 5.554, 1.095], [3.278, 8.721, 4.768], [1.155, 10.703, 5.485], [9.039, 5.218, 10.976], [8.164, 2.867, 9.189], [4.789, 4.193, 5.213], [5.864, 7.562, 4.737], [8.473, 8.213, 2.582], [2.252, 7.515, 0.925], [7.321, 5.734, 8.231], [3.792, 5.993, 3.762], [8.829, 0.378, 1.292], [4.317, 8.31, 2.321], [0.719, 7.407, 6.232], [3.496, 2.175, 6.66], [1.76, 1.583, 1.857], [5.77, 1.703, 4.843], [10.899, 6.6, 1.422], [4.457, 2.724, 2.794], [3.342, 0.678, 4.202], [9.86, 5.995, 8.443], [0.782, 4.868, 10.455], [4.87, 10.606, 6.508], [6.908, 6.427, 10.921], [6.558, 1.136, 0.268], [1.236, 7.169, 3.504], [1.454, 7.635, 9.418], [1.005, 4.991, 7.509], [5.386, 9.927, 4.124], [6.516, 4.336, 3.007], [10.344, 8.915, 4.075], [9.228, 10.611, 6.705], [2.458, 3.236, 9.22], [3.144, 8.692, 7.363], [7.17, 0.961, 7.21], [10.536, 3.335, 2.901], [8.824, 0.287, 9.65], [10.861, 1.839, 5.356], [8.982, 5.415, 2.476]], "Ta": [[8.289, 1.755, 10.757], [5.642, 5.606, 4.216], [5.22, 10.757, 10.865], [10.485, 6.041, 6.571], [7.112, 7.061, 6.839], [2.28, 9.503, 8.835], [3.656, 10.047, 3.114], [8.485, 6.607, 9.642], [9.924, 3.372, 4.681], [3.894, 2.54, 4.857], [9.321, 10.095, 2.703], [4.669, 8.809, 6.127], [3.648, 2.004, 8.579], [2.577, 6.184, 2.335], [10.931, 0.286, 6.893], [0.513, 8.072, 0.124], [7.47, 5.233, 1.384]]}}, "run_times": ["r²SCAN response to a field in our DFT code, 8 runs (98 to 102 atoms): 40 to 61 s each on one H100.", "r²SCAN+rVV10 relaxation in our DFT code, 4 runs (98 to 102 atoms): 85 to 117 s each on 8 vCPUs (AMD EPYC, Intel Xeon).", "r²SCAN+rVV10 force constants in our DFT code, along moves proposed by the learned potential PET-MAD-S 1.6, 4 runs (98 to 102 atoms): 173 to 251 s each on 8 vCPUs (AMD EPYC)."]}